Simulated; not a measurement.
{"formula": "MgAl2GeN4", "space_group": "I-42m", "property": "effective masses", "method": {"name": "r²SCAN without spin–orbit coupling or phonons, as the bare bands' conductivity masses, averaged over each edge's carriers at 300 K", "program": "The DFT code and BoltzTraP2 26.3.1", "known_error": "In our tests against HSE06 with spin–orbit coupling, r²SCAN's mean masses were 8% off for the electrons of 12 semiconductors and 13% off for the holes of nine, which were mostly too light."}, "notes": ["A carrier's mass is the harmonic mean over directions.", "The distance to the next band is the least at one k-point, among the states within 0.1 eV of the edge.", "The remaining notes are on the crystal's structure and ground state.", "The gap in r²SCAN is typically 20 to 30% too narrow, by our tests."], "values": {"electron_mass_mₑ": 0.34, "electron_masses_by_direction_mₑ": {"in the ab plane": 0.29, "along c": 0.52}, "electron_density_of_states_mass_mₑ": 0.35, "effective_density_of_conduction_states_at_300_K_per_cm3": 5.2e+18, "conduction_bottom_at": "Γ", "distance_to_the_next_conduction_band_eV": 0.11, "hole_mass_mₑ": 2.0, "hole_masses_by_direction_mₑ": {"in the ab plane": 2.0, "along c": 2.0}, "hole_density_of_states_mass_mₑ": 6.4, "effective_density_of_valence_states_at_300_K_per_cm3": 4.1e+20, "valence_top_at": "Γ", "distance_to_the_next_valence_band_eV": 0.0}, "structure": {"cell": {"a": 4.501, "c": 8.715}, "sites": [["Mg", "2a", 0, 0, 0], ["Al", "4d", 0, 0.5, 0.25], ["Ge", "2b", 0, 0, 0.5], ["N", "8i", 0.2318, 0.2318, 0.3686]], "relaxed_in": "r²SCAN", "starting_structure": "a calculated one from the Alexandria database"}, "ground_state": {"method": "r²SCAN", "program": "dft", "energy_above_hull_meV_per_atom": 37, "magnetic_order": "none"}, "notes_on_the_results": {"notes": ["Two bands meet at the valence top."]}, "run_times": {"this_property": ["r²SCAN single point with band energies, 7 runs (8 atoms, 5×5×5 k-mesh): from 2 s (bands at 1 k-point) to 12 s (bands at 259 k-points) on 4 vCPUs (AMD EPYC), summing to 50 s.", "BoltzTraP2, band interpolation and Boltzmann transport (8 atoms, 5 bands, 692 irreducible k-points): 45 s on 4 vCPUs (AMD EPYC).", "Together these used 6.3 vCPU-minutes."]}}